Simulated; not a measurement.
{"formula": "ScHfCu2", "space_group": "Fm-3m", "property": "relaxed structure and formation energy", "method": {"name": "r²SCAN", "program": "dft", "known_error": "On alloys and other crystals with few anions or none in our tests, it missed measured formation enthalpies by 0.05 eV per atom and volumes by 1.5% on average. Its competing phases and elements may have used any of our builds. Put on one zero, their energies agreed within 0.13 meV per atom in nine of ten, but about one magnetic run in fifty ended in another state."}, "notes": ["A learned potential took the relaxation's first steps, and DFT finished it. No distortion of lower symmetry was looked for, except any that an order of spins or orbitals brings, so the crystal may be unstable against one.", "The values with spin–orbit coupling rest on a further run, with no atom moved. All the others leave it out.", "The hull is built from a list of measured and predicted phases of these elements, in the same method. Most of those were relaxed by a learned potential and then loosely by DFT, which in a few left the potential's cell as it was.", "In our tests the cohesive energies of 22 transition metals missed by 0.4 eV per atom on average, and a compound carries its elements' errors in proportion.", "The states at the Fermi level are averaged over about 0.1 eV.", "The formation energy is relative to hcp Sc (ferromagnetic in r²SCAN, unlike the real metal; the moments lower that metal by about 40 meV per Sc atom), hcp Hf and fcc Cu.", "Our list of phases has no other structure of this formula, so none was compared."], "structure": {"cell": {"a": 6.454}, "sites": [["Sc", "4a", 0, 0, 0], ["Hf", "4b", 0.5, 0.5, 0.5], ["Cu", "8c", 0.25, 0.25, 0.25]], "relaxed_in": "r²SCAN", "before_relaxation": {"source": "a calculated one from the Alexandria database", "space_group": "Fm-3m", "cell": {"a": 6.491}, "sites": [["Sc", "4a", 0, 0, 0], ["Hf", "4b", 0.5, 0.5, 0.5], ["Cu", "8c", 0.25, 0.25, 0.25]]}}, "values": {"formation_energy_eV_per_atom": -0.162, "energy_above_hull_meV_per_atom": 61, "cohesive_energy_eV_per_atom": 4.71, "band_gap_eV": 0.0, "states_at_fermi_level_per_eV_per_atom": 0.81, "unenhanced_sommerfeld_coefficient_mJ_per_K2_per_mol_of_atoms": 1.9, "density_g_per_cm3": 8.66, "volume_Å3_per_atom": 16.8, "magnetic_order": "none", "formation_energy_with_spin_orbit_eV_per_atom": -0.163, "band_gap_with_spin_orbit_eV": 0.0, "states_at_fermi_level_with_spin_orbit_per_eV_per_atom": 0.84, "dimensions_of_bonding": 3, "is_polar": false, "nearest_neighbours_Å": {"Hf–Cu": 2.79, "Sc–Cu": 2.79}, "neighbours": {"Sc": "8 Cu at 2.79 Å and 6 Hf at 3.23 Å", "Hf": "8 Cu at 2.79 Å and 6 Sc at 3.23 Å", "Cu": "4 Hf at 2.79 Å, 4 Sc at 2.79 Å and 6 Cu at 3.23 Å"}, "lowest_mixture_of_other_formulas": [{"formula": "ScCu", "space_group": "Pm-3m", "share_of_atoms": 0.5, "formation_energy_eV_per_atom": -0.27, "structure_is_from": "the Materials Project"}, {"formula": "Hf7Cu10", "space_group": "Cmce", "share_of_atoms": 0.327, "formation_energy_eV_per_atom": -0.19, "structure_is_from": "the Materials Project"}, {"formula": "Hf2Cu", "space_group": "I4/mmm", "share_of_atoms": 0.173, "formation_energy_eV_per_atom": -0.153, "structure_is_from": "the Materials Project"}], "energy_above_that_mixture_meV_per_atom": 61}, "notes_on_the_results": {"notes": ["No lower state came from starting with parallel or opposed spins."]}, "run_times": {"relaxation_and_ground_state": ["The learned potential PET-MAD, first guess at the structure, which DFT may not use (4 atoms): 20 s on 4 vCPUs (Intel Xeon).", "r²SCAN single point, 7 runs: from 5 s (4 atoms, 8×8×8 k-mesh, light settings) to 17 s (8 atoms, 256 k-points, spin-polarised, light settings) on 4 vCPUs (AMD EPYC), summing to 60 s.", "r²SCAN relaxation, 2 runs (4 atoms, 4 steps): 6 s (8×8×8 k-mesh) and 14 s (15×15×15 k-mesh) on 4 vCPUs (AMD EPYC).", "r²SCAN single point with band energies (4 atoms, 9×9×9 k-mesh, bands at 132 k-points): 8 s on 4 vCPUs (AMD EPYC).", "r²SCAN single point with density of states (4 atoms, 13×13×13 k-mesh): 8 s on 4 vCPUs (AMD EPYC).", "r²SCAN+SOC single point with density of states (4 atoms, 13×13×13 k-mesh): 10 s on 16 vCPUs (AMD EPYC).", "Together these used 10 vCPU-minutes."]}}